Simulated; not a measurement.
{"formula": "BaAg2Te2", "space_group": "P-3m1", "property": "band gap under pressure", "method": {"name": "r²SCAN+rVV10, from cells of slightly less and more volume with the shape and atoms relaxed, at 0 K", "program": "dft", "known_error": "In our tests of r²SCAN on nine mostly stiff crystals without moments, the gap's dE/d ln V was on average 1.0 eV from the measured one and its dE/dP 7 meV per GPa, though a soft crystal's error per GPa can be many times that."}, "notes": ["The slopes leave out spin–orbit coupling, which can change them.", "The remaining notes are on the crystal's structure and ground state.", "r²SCAN+rVV10 puts Cu's and Ag's filled d levels too high, so such a compound's gap is typically 0.6 to 1.1 eV too narrow, and can close.", "With spin–orbit coupling a gap in r²SCAN+rVV10 is usually too narrow, so it needn't be nearer the real one than the gap without."], "caution": "Some of these results are doubtful; see the notes after them.", "values": {"gap_slope_with_pressure_meV_per_GPa": 50.3, "gap_slope_with_log_volume_eV": -2.21, "least_direct_gap_slope_with_log_volume_eV": -2.21, "hydrostatic_bulk_modulus_GPa": 44.0}, "structure": {"cell": {"a": 4.759, "c": 7.841}, "sites": [["Ag", "2d", "1/3", "2/3", 0.3658], ["Ba", "1a", 0, 0, 0], ["Te", "2d", "1/3", "2/3", 0.7364]], "relaxed_in": "r²SCAN+rVV10", "starting_structure": "a calculated one from the Alexandria database"}, "ground_state": {"method": "r²SCAN+rVV10", "program": "dft", "energy_above_hull_meV_per_atom": 36, "band_gap_eV": 1.4, "band_gap_with_spin_orbit_eV": 1.2, "magnetic_order": "none"}, "notes_on_the_results": {"notes": ["With 2% less and more volume (steps of 0.02 in ln V), and the shape and atoms relaxed, the pressure changes by +0.92 and −0.84 GPa, which is a bulk modulus of 44.0 GPa. Each 1% of volume changes a by 0.32% and c by 0.36%.", "The r²SCAN+rVV10 gap changes by +44 meV when squeezed and by −44 meV when stretched, so dE/d ln V is −2.21 eV and dE/dP is 50.3 meV per GPa.", "The gap stays direct, so the least direct gap has nearly the same slope.", "In this method a strain lowers the structure's energy, so it is mechanically unstable, and these results are for it with its symmetry kept.", "The remaining notes are on the crystal's structure and ground state.", "The crystal lies 36 meV per atom above another structure of this formula, one from the Materials Project in space group Pnma."]}, "run_times": {"this_property": ["r²SCAN+rVV10 relaxation in a fixed cell, 7 runs (5 atoms, 288 k-points): from 11 s (1 step) to 21 s (4 steps) on 4 vCPUs (AMD EPYC), summing to 2.0 min.", "r²SCAN+rVV10 single point with band energies, 3 runs (5 atoms, 75 k-points, bands at 24 k-points): 7 to 8 s each on 4 vCPUs (AMD EPYC), summing to 23 s.", "Together these used 9.4 vCPU-minutes."]}}